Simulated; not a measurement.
{"fragment": "SiH3SiHSiH3", "formula": "Si3H7", "covered_by": "CH2CHCH2*, 7 in the cell, or 4.4 a nm²", "face": "MnP-type RhSi(011)", "about": "Part of a network of reactions for the thermal atomic layer deposition of RhSi on itself. The slab was cut from the crystal at rev-vdW-DF2's lattice (a = 5.570, b = 3.107, c = 6.393 Å), and is 7.0 Å thick, with its lowest 50% of atoms held and Si outermost. In rev-vdW-DF2 it had the lowest surface energy of 38 endings of 9 low-index faces that aren't polar, each in its smallest cell, at chemical potentials midway between those of the film's equilibria with its two neighbouring solids. In rev-vdW-DF2's tests of this slab with Cl, CO and an adatom, a finer k-mesh than the energies' moved an energy of adsorption by up to 0.02 eV (1.2%), and more held layers by 0.05 eV (3.8%), where the percentages are of those energies' mean size. The film is taken to be this form of the crystal, though it may grow in another, or be amorphous.", "method": "Plane-wave PAW DFT in our DFT code. rev-vdW-DF2 made the structures and vibrations, from starts that learned potentials proposed, and r²SCAN+rVV10, optB88-vdW and RPBE are single points on those structures. optB88-vdW is close kin to rev-vdW-DF2, so their agreement shows little. RPBE has no dispersion, so it binds large fragments too weakly, to the slab and to each other. A star marks what is adsorbed. Energies are electronic, with no zero-point energy unless they say so. PET-MAD ran with D3 dispersion. The slab is Rh48Si48, with its lowest 48 atoms held, in a cell of 1.58 nm² by 25 Å, with a dipole correction. Its k-mesh is 2×2 shifted for structures and 2×2 shifted for energies, which are extrapolated from a Gaussian smearing of 0.2 eV. Each energy had a search for lower electronic states. rev-vdW-DF2's also tested for a magnet, and the other methods have spin only where it found one. In a bond or a structure the slab's atoms are marked (s) and the layer's (l), and z is from the slab's highest atom under the layer alone. Atoms count as bonded within 1.22 times the sum of their covalent radii plus 0.1 Å, and hollows of different stacking aren't told apart. Wavenumbers are with the slab held still, so by the reduced mass the stretch of a bond to one of its atoms is too low, by up to about half where that atom is much the lighter. The layer is held still too, so the stretch of a heavy atom's bond to one of its light atoms can be several times too low. The layer's copies are spectators, and whatever the equation names is added to them. Every structure has that same count, which stay whole on the slab but are arranged anew, and its energy is taken against the layer alone, as its own search arranged it, which needn't be the lowest way. What is added can squeeze the spectators into the rest of a small cell, which can cost more than on a wide face at this coverage. Only a metal atom that is added, bare or in a complex, may bond to spectators, and not if one of its ligands is their like. Any other bond to one counts as another species, and so as another step. Whether such a layer would form, or last at a process's temperature, isn't tested here.", "the_layer_alone_in_rev-vdW-DF2": {"copies_by_their_bonds": {"C to 1 Si": 4, "C to 1 Rh (×2); C to 1 Si": 2, "C to 1 Rh; C to 1 Si (×2)": 1}}, "known_errors": ["Against 9 binding energies of H, O and small molecules on Ru, Rh and Ir, derived from measurements, the mean absolute error was 0.33 eV (29% of the mean size) in rev-vdW-DF2, 0.49 (43%) in r²SCAN+rVV10, 0.33 (29%) in optB88-vdW and 0.29 (25%) in RPBE. In rev-vdW-DF2, all of them were too strong. RPBE's error is mostly that of NH₃ and two alkanes, which it binds too weakly or not at all. In rev-vdW-DF2, 7 differences between them of over 0.2 eV (0.61 on average) were 25% off, and 100% had the right sign. So rev-vdW-DF2 missed our pass mark (0.2 eV and 25%, with differences under 50% off and 85% right in sign). Trends between faces are barely tested. No measured case had a halogen, a precursor or a large ligand, or was on Mo or a compound.", "That check is of clean faces. Among spectators only two values were checked, water's binding among O on Ru and CO's barrier to burning among O on Rh (with 0.44 of a layer, against the measured 0.5), and the mean absolute error was 0.18 eV (20% of the mean size) in rev-vdW-DF2, 0.33 (37%) in r²SCAN+rVV10, 0.18 (21%) in optB88-vdW and 0.27 (30%) in RPBE. These are too few for a pass.", "A lower arrangement may exist. A fragment that is no step's reactant has seldom had such a start.", "Of 161 random states and tops on covered faces, a search twice as long from another seed found one lower by over 0.1 eV for 29 (18%), by 1.12 eV at most, and only a higher one for 25. It found one for 1 of the 2 that had none.", "In 14 random cases with no spin in the narrower cells, VASP's r²SCAN+rVV10 gave the saddles' heights over their two ends within 0.008 eV of this program's on average (1.0% of their mean size), and 0.04 eV at worst."], "search": "The learned potential PET-MAD relaxed 64 starts, and then 48 changes to the lowest. One more had DFT's state on the clean face, held while the spectators settled. Some were set aside, as it bonded to a spectator (10 starts); it broke up (6 starts); two spectators came within bonding distance (1 start). Another learned potential relaxed the lowest again. DFT relaxed 7 of the proposed structures.", "reaction": "3 SiH4(g) → SiH3SiHSiH3* + 2.5 H2(g)", "its_energy_eV": {"covered": {"rev-vdW-DF2": -0.31, "r²SCAN+rVV10": -0.52, "optB88-vdW": 0.21, "RPBE": 2.28, "range": "2.80 eV, 337% of their mean size (0.73 eV without RPBE)", "signs": "differ"}}, "in_rev-vdW-DF2": {"bonded": "Si to 2 Rh and 1 Si; H to 1 Rh (×2); Si to 1 Rh and 1 Si", "bonded_on_the_clean_face": "Si to 1 Rh and 1 Si (×2); H to 1 Rh; Si to 2 Rh and 1 Si; H to 1 Si", "bonds_to_the_slab_Å": {"Si5–Rh(s)": [2.4, 2.47], "Si5–Si(s)": [2.76], "H6–Rh(s)": [1.7], "Si7–Rh(s)": [2.4], "Si7–Si(s)": [2.71], "H10–Rh(s)": [1.66]}, "own_bonds_Å": {"Si1–H2": 1.5, "Si1–H3": 1.5, "Si1–H4": 1.5, "Si1–Si5": 2.38, "Si5–H6": 1.72, "Si5–Si7": 2.39, "Si7–H8": 1.49, "Si7–H9": 1.5, "Si7–H10": 1.86}, "bader_charge_e": 0.26, "bader_charges_e": {"Si1": 1.91, "Si5": 0.56, "Si7": 1.59}, "work_function_eV": {"the_layer_alone": 4.34, "with_it": 4.22}, "wavenumbers_cm-1": "84 120 167 171 180 198 224 250 367 406 427 441 494 507 523 539 719 755 852 908 913 927 1037 1579 1716 2112 2123 2133 2138 2140", "to_the_nearest_spectators_Å": ["H8–H(l) 1.81", "H8–H(l) 1.83", "H2–H(l) 2.61"]}, "doubts": ["Some of these results are doubtful; see the notes after them."], "notes_on_the_results": {"doubts": ["SiH3SiHSiH3* has a pose 0.25 eV lower in rev-vdW-DF2 that counts as broken, though its Si–H distance is only 2.15 Å, so its energy depends on where a bond is taken to end.", "In rev-vdW-DF2 6 of 7 starts of SiH3SiHSiH3* didn't stay as they were. The lowest of those became SiH3SiHSiH2* + H*, 0.38 eV below the given state, which may be short-lived."]}, "run_times": ["a search for a fragment's layers with the learned potential PET-MAD (208 atoms): 9,397 s on 16 vCPUs (AMD EPYC).", "anneals by molecular dynamics, and relaxations with a learned potential, and not DFT (152 atoms): 125 s on one shared H100.", "relaxations with a learned potential, and not DFT, 2 runs (152 to 162 atoms): 1 to 3 s each on one shared H100.", "rev-vdW-DF2 relaxation of a slab in our DFT code, 12 runs (152 to 162 atoms): 181 to 806 s each on 16 vCPUs (AMD EPYC, Intel Xeon).", "rev-vdW-DF2 single point on a slab in our DFT code, with a search for lower electronic states, 3 runs (152 to 162 atoms): 43 to 453 s each on 16 vCPUs (AMD EPYC, Intel Xeon).", "a search for a fragment's poses with the learned potential PET-MAD (106 atoms): 403 s on 16 vCPUs (AMD EPYC).", "a search for a fragment's poses among spectators with the learned potential PET-MAD (162 atoms): 1,287 s on 16 vCPUs (AMD EPYC).", "a search for spectators' places around a held fragment with the learned potential PET-MAD (162 atoms): 342 s on 16 vCPUs (Intel Xeon).", "r²SCAN+rVV10 single point on a slab in our DFT code, with a search for lower electronic states, 2 runs (152 to 162 atoms): 252 to 298 s each on 16 vCPUs (AMD EPYC, Intel Xeon).", "optB88-vdW single point on a slab in our DFT code, with a search for lower electronic states, 2 runs (152 to 162 atoms): 68 to 160 s each on 16 vCPUs (AMD EPYC, Intel Xeon).", "RPBE single point on a slab in our DFT code, with a search for lower electronic states, 2 runs (152 to 162 atoms): 38 to 49 s each on 16 vCPUs (AMD EPYC).", "rev-vdW-DF2 force constants of an adsorbate by finite differences in our DFT code, 2 runs (162 atoms): 616 to 632 s each on 16 vCPUs (AMD EPYC)."]}